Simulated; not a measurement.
{"material": "amorphous Ge₄₃Si₁₇Se₄₀", "nominal_atomic_percent": {"Ge": 43.0, "Se": 40.0, "Si": 17.0}, "how_its_cells_were_made": "A learned potential (a NEP) cooled 6 melts of about 100 atoms (starting temperature 1200 K) at 0.7 K/ps, under 0.3 GPa, and another, PET-MAD, annealed them. VASP, in r²SCAN+rVV10 without spin, then relaxed each glass's atoms and volume at 0 K. The melts were cooled under a load, which was chosen to bring six trial glasses near their measured densities. So fast a quench leaves more disorder than a real glass has, and the composition may really crystallise or unmix.", "cell": "Number 6 of 6. One cell's values scatter about the glass's.", "atoms_in_the_cell": {"Ge": 43, "Se": 40, "Si": 17}, "structure": {"method": "A learned potential's quench, last relaxed in r²SCAN+rVV10 by our DFT code.", "cubic_cell_side_angstrom": 13.674, "positions_angstrom": {"Ge": [[10.64, 6.36, 7.47], [13.11, 4.23, 11.98], [1.94, 8.23, 2.39], [0.14, 11.09, 2.63], [2.04, 7.23, 9.92], [7.17, 3.27, 0.07], [9.31, 13.21, 6.1], [8.38, 5.4, 13.01], [13.55, 5.26, 0.53], [5.72, 9.49, 9.16], [12.97, 9.61, 9.23], [0.71, 12.18, 10.81], [1.58, 1.5, 13.26], [11.93, 13.61, 6.43], [2.99, 5.16, 10.89], [6.8, 10.98, 10.72], [1.82, 6.65, 0.51], [1.55, 3.13, 11.3], [11.96, 7.51, 3.49], [3.43, 9.25, 10.02], [3.91, 11.67, 13.53], [0.73, 8.68, 5.98], [4.78, 3.85, 0.79], [1.27, 8.76, 12.98], [13.59, 13.6, 2.92], [1.65, 12.61, 13.06], [0.99, 2.05, 9.16], [13.39, 1.86, 1.25], [4.25, 10.9, 2.21], [3.81, 5.69, 13.14], [12.83, 5.53, 8.26], [3.61, 9.5, 12.44], [9.83, 6.04, 10.92], [4.65, 1.57, 9.47], [6.58, 11.78, 2.61], [0.17, 10.78, 0.27], [0.01, 7.99, 10.99], [5.13, 7.75, 13.48], [10.09, 4.78, 1.06], [11.39, 10.69, 13.4], [6.65, 10.6, 7.16], [8.32, 11.46, 4.4], [1.19, 6.92, 7.7]], "Se": [[8.47, 6.76, 3.92], [12.09, 11.25, 10.95], [3.63, 1.69, 0.78], [1.77, 10.79, 9.07], [0.49, 6.9, 4.29], [8.85, 9.92, 11.38], [4.85, 4.72, 9.43], [10.19, 10.92, 2.91], [12.01, 1.02, 4.25], [0.92, 3.38, 5.65], [9.29, 4.87, 8.81], [10.27, 8.57, 8.32], [7.44, 9.39, 5.32], [12.44, 10.04, 6.01], [4.11, 12.95, 10.34], [8.9, 11.54, 7.9], [7.8, 11.52, 0.54], [11.29, 2.63, 11.89], [6.35, 0.44, 2.33], [13.24, 0.24, 9.65], [4.44, 2.0, 4.82], [4.57, 8.45, 2.17], [7.58, 3.02, 3.39], [11.04, 8.11, 13.39], [7.48, 7.6, 0.14], [5.37, 12.5, 6.55], [11.36, 2.13, 7.53], [10.13, 0.57, 1.16], [4.48, 5.11, 2.87], [2.1, 13.52, 4.04], [6.45, 2.59, 11.48], [6.78, 7.39, 9.42], [0.5, 3.83, 2.34], [6.26, 4.96, 6.28], [2.74, 9.93, 5.51], [3.18, 6.55, 6.38], [7.94, 1.43, 6.68], [9.06, 0.09, 10.92], [10.78, 4.15, 4.7], [2.69, 1.02, 7.77]], "Si": [[7.18, 0.58, 12.18], [4.19, 4.73, 7.26], [2.28, 11.28, 3.69], [7.66, 12.77, 9.41], [3.03, 2.86, 6.4], [9.11, 4.69, 3.22], [11.12, 2.56, 0.49], [10.45, 6.38, 5.05], [8.87, 8.07, 10.09], [5.69, 3.88, 4.35], [13.32, 3.25, 7.58], [5.58, 12.52, 12.05], [11.7, 6.56, 1.26], [12.04, 9.89, 3.75], [7.91, 0.22, 0.67], [6.35, 0.41, 7.98], [12.32, 6.03, 10.64]]}}, "density": {"method": "The volume that VASP's r²SCAN+rVV10 gave after the learned potential's quench.", "known_error": "It was about 4% under the measured density in 32 chalcogenide glasses and films.", "g_per_cm3": 4.39}, "thermal_conductivity": {"method": "Calculated by the harmonic theory of Allen and Feldman, in r²SCAN+rVV10 without spin, by our plane-wave PAW DFT code. That relaxed the cell's atoms again at its volume, to 0.003 eV/Å, and found its force constants by perturbation theory, at 300 eV and Γ. They were interpolated to 4×4×4 wavevectors, with the long-ranged forces of the Born charges. A mode's diffusivity sums its couplings to the others by the heat flux, and we gave that sum's delta function a Gaussian's standard deviation of 0.53 meV, which is four spacings of the lower half of the modes. The modes have Bose–Einstein statistics, and the structure is frozen at every temperature. Anharmonicity, the long free paths of sound waves, any electrons' heat and a film's interfaces are left out.", "known_error": "It usually reads low, and it failed its check on changes. For about 35 chalcogenide glasses and films at room temperature, it gave a median of about 0.75 of the measured value, and 0.6 to 1.15 for eight in ten. Most bulk selenides read about 0.7, as did Ge₂Sb₂Te₅, the best-measured film, while one laboratory's films and two Te-rich glasses mostly read high. It followed the changes among bulk Ge–Ga–Se glasses, but among like tellurides it did worse than assuming none. Other temperatures are unchecked, and many such glasses soften or crystallise below 600 K.", "at_300_k_w_per_m_k": 0.246, "along_x_y_and_z_at_300_k_w_per_m_k": [0.225, 0.248, 0.266], "by_temperature_w_per_m_k": {"100 K": 0.211, "150 K": 0.231, "200 K": 0.239, "250 K": 0.244, "300 K": 0.246, "400 K": 0.249, "500 K": 0.25, "600 K": 0.251}}, "dielectric_response": {"method": "Perturbation theory in r²SCAN+rVV10 by our DFT code, on one shifted k-point, with the ions' part from the harmonic modes at Γ. One soft mode can dominate that part in a cell.", "known_error": "These weren't checked against measurements, and defect levels in a quenched cell's gap can inflate them. In 99 chalcogenide cells the electronic constant was a median 6% above that of a method in VASP, and the static one 9%. In this cell, the program warned that the k-points may be too few for this response.", "electronic_dielectric_constant": 11.6, "static_dielectric_constant": 15.4, "mean_born_charges_e": {"Ge": 0.91, "Se": -1.71, "Si": 1.72}}, "run_times": ["r²SCAN+rVV10 relaxation, perturbation theory with a field and Allen–Feldman sums in our DFT code (100 atoms): 794 s on 16 vCPUs (AMD EPYC)."]}